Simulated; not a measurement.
{"material": "ZrMo₂ on H-terminated diamond(001)", "family": "contacts to diamond", "design": {"semiconductor": "diamond", "face": "(001)", "contact": "ZrMo2", "termination": "H"}, "name": "ZrMo₂ on H-terminated diamond(001)", "semiconductor": "diamond", "semiconductor_face": "(001)", "contact": "ZrMo2", "contact_structure": "relaxed from COD 1522745", "contact_space_group": "Fd-3m", "spin": "none, so any magnetic order is left out", "terminating_element": "H", "segregated_element": null, "method": "Periodic cells of alternating semiconductor and contact, each with two interfaces and its own orientation of the contact, which takes the strain. The learned potential PET-MAD chose each cell's endings and arrangement. Our DFT code then relaxed all but the semiconductor's middle in r²SCAN (PAW, 480 eV). A barrier joins r²SCAN's Fermi level to the bulk's HSE06 band edges through the electrostatic potential in that middle, with spin–orbit coupling in the valence edge. It and the interface energy are means of the cell's two interfaces. The interface energy is against the bulk semiconductor and the strained contact, whose strain energy is the learned potential's, at the chemical potentials given, which are in the middle of any range that is left free, and against the pure element for any added atoms. That with no reservoir has each cell at the potentials that favour it least, of those that the two crystals allow. A relaxation has settled once its forces are under 0.12 eV/Å and the next step promises under 0.03 eV, or once they are under 0.35 eV/Å and two steps have gained under 0.03 eV.", "check_against_measurements": {"summary": "This method failed its comparison with measurements on such contacts. Against published hole barriers of 38 contacts on bare or terminated diamond, it was 0.62 eV off (root mean square), and 0.31 eV too high on average. The difference between two contacts or terminations was 0.66 eV off, which ties with the 0.67 eV of predicting none. Compounds and interface energies are unchecked. That comparison came before terminated faces were made to keep their order, and a rerun of most of those cases was no better. The calculated gap is 5.30 eV, against a measured 5.47 (as quoted by Baumann and Nemanich, Journal of Applied Physics 83, 2072, 1998). So these values are this method's, and aren't known to be a real contact's.", "properties": {}}, "notes": ["with one cell, the barrier is that of the arrangement found, and another search could give a different one", "every interface is clean and at 0 K; the search lets the outer 3 to 4 Å of each crystal mix, which for a reactive metal can take up most or all of the contact, as that may be only 11 Å thick", "the search is short and can miss the lowest arrangement, and the barriers have no image lowering or band bending", "the k-mesh is shifted to leave out the zone's centre, so states at a band's very edge aren't sampled; a negative barrier means that the Fermi level lies in the band, and its size is rough", "VASP supplied the band edges' small steps from the k-mesh to the true extrema, and the spin–orbit shift", "each face has one terminating atom for each of its outer atoms, and the search favoured arrangements that keep that layer on it under the contact"], "electron_barrier_eV": 3.87, "hole_barrier_eV": 1.43, "hse06_band_gap_eV": 5.3, "interface_energy_J_per_m2": 2.62, "interface_energy_with_no_reservoir_J_per_m2": 2.67, "values_are": "means over the cells", "cells_without_a_result": 0, "barrier_standard_error_eV": 0.14, "barrier_standard_error_is": "from the 0.14 eV by which such a contact's cells usually scatter", "chemical_potentials_against_the_elements_eV": {"C": 0.0, "Zr": -0.2, "Mo": -0.1}, "cells": [{"contact_face": "(110)", "contact_strains_percent": [-0.5, -6.2], "area_angstrom2": 38.0, "formula": "C132H12Mo18Zr10", "electron_barrier_eV": 3.87, "hole_barrier_eV": 1.43, "interface_energy_J_per_m2": 2.62, "k_mesh": [6, 4, 1], "largest_force_eV_per_angstrom": 0.221, "relaxation_settled": true, "thickest_mixed_layer_angstrom": 0.0, "contact_atoms": 28, "contact_atoms_over_3.6_angstrom_from_the_semiconductors": 28, "structure_from_the_learned_potential": {"lattice_angstrom": [[5.035, 0.0, 0.0], [0.0, 7.553, 0.0], [0.042, -1.293, 36.485]], "species": ["Zr", "Zr", "Mo", "Mo", "Mo", "Mo", "Zr", "Zr", "Mo", "Mo", "H", "H", "H", "H", "H", "H", "C", "C", "C", "C", "C", "C", "C", "C", "C", "C", "C", "C", "C", "C", "C", "C", "C", "C", "C", "C", "C", "C", "C", "C", "C", "C", "C", "C", "C", "C", "C", "C", "C", "C", "C", "C", "C", "C", "C", "C", "C", "C", "C", "C", "C", "C", "C", "C", "C", "C", "C", "C", "C", "C", "C", "C", "C", "C", "C", "C", "C", "C", "C", "C", "C", "C", "C", "C", "C", "C", "C", "C", "C", "C", "C", "C", "C", "C", "C", "C", "C", "C", "C", "C", "C", "C", "C", "C", "C", "C", "C", "C", "C", "C", "C", "C", "C", "C", "C", "C", "C", "C", "C", "C", "C", "C", "C", "C", "C", "C", "C", "C", "C", "C", "C", "C", "C", "C", "C", "C", "C", "C", "C", "C", "C", "C", "C", "C", "C", "C", "C", "C", "H", "H", "H", "H", "H", "H", "Mo", "Mo", "Zr", "Zr", "Mo", "Mo", "Mo", "Mo", "Zr", "Zr", "Mo", "Mo", "Mo", "Zr", "Mo", "Zr", "Mo", "Mo"], "cartesian_positions_angstrom": [[2.484, 7.528, -15.056], [5.002, 1.872, -15.056], [3.74, 4.699, -15.0], [1.223, 4.698, -14.999], [2.484, 2.794, -13.58], [4.999, 6.594, -13.579], [2.482, 5.736, -12.392], [4.999, 3.649, -12.386], [1.223, 0.921, -12.314], [3.739, 0.915, -12.311], [1.268, 3.763, -9.834], [1.226, 6.307, -9.846], [3.778, 3.767, -9.832], [3.781, 1.261, -9.824], [3.825, 6.311, -9.849], [1.255, 1.26, -9.822], [0.81, 3.769, -8.827], [4.232, 3.775, -8.823], [0.81, 6.288, -8.824], [4.23, 1.252, -8.812], [4.234, 6.291, -8.824], [0.808, 1.256, -8.81], [1.167, 5.029, -8.022], [3.872, 5.035, -8.019], [3.872, 7.545, -8.014], [1.167, 2.515, -8.012], [1.164, 7.547, -8.015], [3.874, 2.516, -8.018], [2.519, 5.035, -7.208], [2.519, 7.549, -7.209], [2.523, 2.512, -7.206], [5.035, 7.549, -7.023], [0.001, 5.036, -7.03], [5.037, 2.517, -7.024], [2.518, 3.774, -6.279], [2.517, 1.252, -6.276], [2.518, 6.294, -6.279], [0.002, 3.778, -6.179], [5.036, 1.255, -6.175], [5.036, 6.291, -6.177], [1.271, 3.777, -5.336], [3.765, 3.776, -5.338], [3.765, 1.256, -5.336], [1.271, 1.255, -5.336], [1.274, 6.294, -5.341], [3.764, 6.294, -5.337], [3.763, 5.032, -4.45], [1.273, 2.516, -4.45], [1.273, 7.55, -4.447], [3.763, 2.516, -4.451], [1.273, 5.038, -4.449], [3.762, 7.553, -4.446], [2.518, 0.0, -3.561], [2.518, 2.518, -3.561], [2.518, 5.036, -3.561], [0.0, 0.0, -3.561], [0.0, 2.518, -3.561], [0.0, 5.036, -3.561], [2.518, 1.259, -2.67], [2.518, 3.777, -2.67], [2.518, 6.294, -2.67], [0.0, 1.259, -2.67], [0.0, 3.777, -2.67], [5.036, 6.294, -2.67], [3.777, 6.294, -1.78], [3.777, 1.259, -1.78], [3.777, 3.777, -1.78], [1.259, 6.294, -1.78], [1.259, 1.259, -1.78], [1.259, 3.777, -1.78], [3.777, 7.553, -0.89], [3.777, 2.518, -0.89], [3.777, 5.036, -0.89], [1.259, 7.553, -0.89], [1.259, 2.518, -0.89], [1.259, 5.036, -0.89], [0.0, 5.036, 0.0], [0.0, 0.0, 0.0], [0.0, 2.518, 0.0], [2.518, 5.036, 0.0], [2.518, 0.0, 0.0], [2.518, 2.518, 0.0], [0.0, 6.294, 0.89], [0.0, 1.259, 0.89], [0.0, 3.777, 0.89], [2.518, 6.294, 0.89], [2.518, 1.259, 0.89], [2.518, 3.777, 0.89], [1.259, 3.777, 1.78], [1.259, 6.294, 1.78], [1.259, 1.259, 1.78], [3.777, 3.777, 1.78], [3.777, 6.294, 1.78], [3.777, 1.259, 1.78], [1.259, 5.036, 2.67], [1.259, 7.553, 2.67], [1.259, 2.518, 2.67], [3.777, 5.036, 2.67], [3.777, 7.553, 2.67], [3.777, 2.518, 2.67], [2.518, 2.518, 3.561], [2.518, 5.036, 3.561], [2.518, 0.0, 3.561], [5.036, 2.518, 3.561], [5.036, 5.036, 3.561], [5.036, 0.0, 3.561], [2.519, 1.258, 4.444], [2.521, 6.295, 4.445], [2.523, 3.776, 4.446], [5.042, 3.777, 4.456], [5.037, 6.295, 4.455], [0.003, 1.259, 4.453], [1.279, 3.778, 5.337], [3.766, 1.256, 5.337], [1.275, 6.293, 5.336], [3.768, 3.777, 5.339], [3.765, 6.296, 5.338], [1.274, 1.261, 5.339], [1.279, 5.034, 6.228], [3.766, -0.001, 6.231], [1.276, 2.521, 6.225], [3.769, 5.037, 6.227], [3.764, 2.515, 6.226], [1.276, 7.553, 6.227], [5.041, 5.034, 7.066], [5.038, 2.52, 7.061], [0.004, 7.556, 7.066], [2.524, 5.034, 7.168], [2.52, 7.558, 7.169], [2.518, 2.521, 7.168], [5.041, 3.774, 7.917], [5.041, 1.265, 7.914], [5.038, 6.295, 7.912], [2.522, 6.295, 8.09], [2.525, 1.264, 8.096], [2.524, 3.778, 8.099], [1.17, 6.294, 8.9], [3.876, 1.261, 8.908], [1.172, 1.263, 8.904], [3.872, 6.294, 8.903], [1.17, 3.779, 8.911], [3.874, 3.781, 8.908], [4.228, -0.002, 9.707], [0.806, 7.555, 9.697], [4.241, 2.522, 9.71], [0.809, 5.04, 9.713], [0.82, 2.518, 9.721], [4.23, 5.038, 9.715], [3.784, 2.516, 10.718], [1.276, 2.516, 10.729], [3.778, 0.006, 10.72], [1.25, 0.008, 10.713], [1.229, 5.06, 10.734], [3.81, 5.062, 10.736], [3.783, 7.187, 13.198], [1.273, 7.185, 13.197], [5.047, 2.357, 13.28], [2.532, 4.455, 13.287], [5.049, 5.31, 14.47], [2.526, 1.504, 14.473], [1.268, 3.408, 15.894], [3.785, 3.408, 15.894], [5.044, 0.583, 15.944], [2.528, 6.236, 15.945], [5.044, 5.29, 17.289], [2.526, 1.524, 17.29], [1.267, 7.183, 18.686], [5.043, 2.46, 18.688], [3.785, 7.183, 18.686], [2.526, 4.357, 18.688], [2.525, 1.524, 20.083], [5.045, 5.29, 20.085]]}, "structure_relaxed_in_r2scan": {"lattice_angstrom": [[5.035, 0.0, 0.0], [0.0, 7.553, 0.0], [0.035, -1.277, 36.866]], "species": ["Zr", "Zr", "Mo", "Mo", "Mo", "Mo", "Zr", "Zr", "Mo", "Mo", "H", "H", "H", "H", "H", "H", "C", "C", "C", "C", "C", "C", "C", "C", "C", "C", "C", "C", "C", "C", "C", "C", "C", "C", "C", "C", "C", "C", "C", "C", "C", "C", "C", "C", "C", "C", "C", "C", "C", "C", "C", "C", "C", "C", "C", "C", "C", "C", "C", "C", "C", "C", "C", "C", "C", "C", "C", "C", "C", "C", "C", "C", "C", "C", "C", "C", "C", "C", "C", "C", "C", "C", "C", "C", "C", "C", "C", "C", "C", "C", "C", "C", "C", "C", "C", "C", "C", "C", "C", "C", "C", "C", "C", "C", "C", "C", "C", "C", "C", "C", "C", "C", "C", "C", "C", "C", "C", "C", "C", "C", "C", "C", "C", "C", "C", "C", "C", "C", "C", "C", "C", "C", "C", "C", "C", "C", "C", "C", "C", "C", "C", "C", "C", "C", "C", "C", "C", "C", "H", "H", "H", "H", "H", "H", "Mo", "Mo", "Zr", "Zr", "Mo", "Mo", "Mo", "Mo", "Zr", "Zr", "Mo", "Mo", "Mo", "Zr", "Mo", "Zr", "Mo", "Mo"], "cartesian_positions_angstrom": [[2.494, 7.566, -15.227], [5.011, 1.89, -15.224], [3.747, 4.723, -15.229], [1.23, 4.729, -15.228], [2.492, 2.84, -13.825], [5.01, 6.613, -13.833], [2.488, 5.778, -12.593], [5.005, 3.685, -12.58], [1.247, 0.969, -12.489], [3.766, 0.935, -12.49], [1.253, 3.768, -9.842], [1.223, 6.311, -9.841], [3.78, 3.764, -9.84], [3.798, 1.265, -9.843], [3.807, 6.307, -9.838], [1.235, 1.262, -9.842], [0.81, 3.776, -8.833], [4.224, 3.771, -8.832], [0.807, 6.291, -8.824], [4.224, 1.256, -8.826], [4.224, 6.288, -8.822], [0.808, 1.254, -8.826], [1.171, 5.033, -8.019], [3.863, 5.028, -8.019], [3.865, 7.549, -8.019], [1.166, 2.515, -8.023], [1.172, 7.549, -8.02], [3.863, 2.514, -8.02], [2.516, 5.03, -7.207], [2.518, 7.552, -7.211], [2.513, 2.513, -7.213], [5.036, 7.55, -7.028], [-0.001, 5.034, -7.027], [5.033, 2.516, -7.026], [2.517, 3.77, -6.286], [2.518, 1.255, -6.285], [2.519, 6.293, -6.288], [-0.001, 3.776, -6.179], [5.036, 1.255, -6.177], [5.036, 6.294, -6.177], [1.271, 3.774, -5.341], [3.763, 3.773, -5.341], [3.764, 1.258, -5.34], [1.272, 1.257, -5.34], [1.274, 6.293, -5.344], [3.763, 6.292, -5.343], [3.763, 5.035, -4.452], [1.273, 2.516, -4.45], [1.273, 7.55, -4.452], [3.763, 2.515, -4.449], [1.272, 5.036, -4.453], [3.763, 7.55, -4.452], [2.518, 0.0, -3.561], [2.518, 2.518, -3.561], [2.518, 5.036, -3.561], [0.0, 0.0, -3.561], [0.0, 2.518, -3.561], [0.0, 5.036, -3.561], [2.518, 1.259, -2.67], [2.518, 3.777, -2.67], [2.518, 6.294, -2.67], [0.0, 1.259, -2.67], [0.0, 3.777, -2.67], [5.036, 6.294, -2.67], [3.777, 6.294, -1.78], [3.777, 1.259, -1.78], [3.777, 3.777, -1.78], [1.259, 6.294, -1.78], [1.259, 1.259, -1.78], [1.259, 3.777, -1.78], [3.777, 7.553, -0.89], [3.777, 2.518, -0.89], [3.777, 5.036, -0.89], [1.259, 7.553, -0.89], [1.259, 2.518, -0.89], [1.259, 5.036, -0.89], [0.0, 5.036, 0.0], [0.0, 0.0, 0.0], [0.0, 2.518, 0.0], [2.518, 5.036, 0.0], [2.518, 0.0, 0.0], [2.518, 2.518, 0.0], [0.0, 6.294, 0.89], [0.0, 1.259, 0.89], [0.0, 3.777, 0.89], [2.518, 6.294, 0.89], [2.518, 1.259, 0.89], [2.518, 3.777, 0.89], [1.259, 3.777, 1.78], [1.259, 6.294, 1.78], [1.259, 1.259, 1.78], [3.777, 3.777, 1.78], [3.777, 6.294, 1.78], [3.777, 1.259, 1.78], [1.259, 5.036, 2.67], [1.259, 7.553, 2.67], [1.259, 2.518, 2.67], [3.777, 5.036, 2.67], [3.777, 7.553, 2.67], [3.777, 2.518, 2.67], [2.518, 2.518, 3.561], [2.518, 5.036, 3.561], [2.518, 0.0, 3.561], [5.036, 2.518, 3.561], [5.036, 5.036, 3.561], [5.036, 0.0, 3.561], [2.519, 1.259, 4.446], [2.516, 6.294, 4.444], [2.521, 3.777, 4.446], [5.039, 3.776, 4.453], [5.034, 6.295, 4.453], [0.002, 1.259, 4.455], [1.275, 3.779, 5.339], [3.765, 1.258, 5.34], [1.271, 6.294, 5.338], [3.766, 3.777, 5.338], [3.762, 6.295, 5.336], [1.273, 1.256, 5.342], [1.279, 5.037, 6.23], [3.766, -0.001, 6.228], [1.273, 2.519, 6.227], [3.764, 5.036, 6.225], [3.76, 2.518, 6.228], [1.277, 7.55, 6.231], [5.038, 5.037, 7.062], [5.035, 2.52, 7.066], [0.003, 7.555, 7.067], [2.523, 5.042, 7.176], [2.522, 7.551, 7.177], [2.516, 2.522, 7.178], [5.041, 3.779, 7.916], [5.036, 1.262, 7.917], [5.04, 6.294, 7.914], [2.524, 6.296, 8.105], [2.519, 1.26, 8.101], [2.525, 3.782, 8.101], [1.175, 6.294, 8.905], [3.865, 1.259, 8.908], [1.172, 1.261, 8.908], [3.871, 6.298, 8.909], [1.177, 3.783, 8.907], [3.871, 3.782, 8.91], [4.232, 0.003, 9.711], [0.816, 7.554, 9.709], [4.227, 2.519, 9.713], [0.814, 5.039, 9.715], [0.813, 2.523, 9.712], [4.231, 5.041, 9.717], [3.776, 2.51, 10.718], [1.263, 2.515, 10.718], [3.799, 0.01, 10.724], [1.248, 0.006, 10.723], [1.227, 5.059, 10.734], [3.814, 5.061, 10.734], [3.778, 7.236, 13.289], [1.263, 7.219, 13.288], [5.047, 2.408, 13.378], [2.529, 4.505, 13.393], [5.044, 5.341, 14.63], [2.526, 1.56, 14.62], [1.269, 3.449, 16.023], [3.786, 3.452, 16.024], [5.043, 0.616, 16.024], [2.526, 6.289, 16.029], [5.044, 5.322, 17.458], [2.525, 1.585, 17.454], [1.268, 7.231, 18.83], [5.043, 2.487, 18.83], [3.785, 7.23, 18.831], [2.526, 4.416, 18.83], [2.526, 1.584, 20.206], [5.044, 5.321, 20.203]]}}], "run_times": ["structure search with the learned potential PET-MAD, 2 runs (111 to 172 atoms): 888 to 924 s each on 16 vCPUs (AMD EPYC).", "r²SCAN relaxation in our DFT code (172 atoms): 203 s on 16 vCPUs (AMD EPYC).", "r²SCAN single point in our DFT code (172 atoms): 250 s on 16 vCPUs (AMD EPYC)."]}